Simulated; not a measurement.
{"material": "amorphous SiO₂/largely crystalline HfO₂ with an oxide layer of 50% Y and 50% Zr", "family": "dipole layers between amorphous silica and largely crystalline hafnia", "design": {"dopant": "Y", "codopant": "Zr", "share": 50}, "added_cations_1e14_per_cm2": {"Y": 3.63, "Zr": 3.63}, "method": "Learned potentials made this structure. NEP89 quenched the two films, and PET-MAD relaxed them, and then, with every mass set to 25 u, melted the middle of the stack at 5000 K, held it at 3200 K for 4.5 ps, cooled it to 1400 K in 9 ps and then to 100 K, and relaxed it. r²SCAN at 500 eV (PAW, Γ point, dipole correction) then relaxed it for up to 12 steps, towards 0.12 eV/Å. Atoms tagged 0 stayed where the potentials put them, and those tagged 2 moved as one body. The undoped stacks' and crystalline oxides' values were calculated beforehand in the DFT code, with the same PAW files. A threshold shift is the vacuum step of a blank, which is the same stack with a layer of HfO₂, less this stack's.", "check_against_measurements": "This method missed its check: for six elements, differences between mean shifts were 0.32 V off, where 0.25 was allowed and predicting no change gives 0.44. That supports a large change's direction, and not its size. The other quantities are unchecked. Measured with Y alone, in other stacks: −0.14 V for 0.1 nm of its oxide, and −0.22 V for 0.7 nm (Zheng et al., IEEE Transactions on Electron Devices, 2022). No measured shift was compared for Zr.", "limits": "There is no silicon channel, gate metal or fixed charge, and the layer was put at the interface by hand. The potentials have no explicit long-range electrostatics. PET-MAD's energies favour large dipoles more than r²SCAN's do, so it probably exaggerates differences between layers. The slab's free faces can set its gap. The melt's height is fixed by an assumed volume for each oxide, which the added thickness mostly repeats.", "note": "This is one small glass. Its step scatters from glass to glass by 0.6 to 1.2 V, depending on the layer, so only the mean of many is a prediction. A state's shares are as the DFT code divides it among the atoms, and another division would give other shares.", "zero_of_the_shifts": "The blank only adds HfO₂ to HfO₂, which should shift nothing, yet its vacuum step lies 0.26 ± 0.05 V from that of the stack with no layer, for an unknown cause. So the zero of these shifts is unsure by about that much, and those from the blank were mostly more negative than the measured ones.", "threshold_shift_of_all_cells_V": {"mean": -0.286, "standard_error": 0.068, "cells": 128, "mean_from_the_stack_with_no_layer": -0.021}, "r2SCAN": {"vacuum_step_hafnia_less_silica_eV": -2.937, "slab_gap_eV": 3.257, "highest_filled_state_shares": {"O": 0.95, "Si": 0.03, "Hf": 0.0, "Zr": 0.0, "Y": 0.02}, "lowest_empty_state_shares": {"O": 0.4, "Si": 0.0, "Hf": 0.6, "Zr": 0.0, "Y": 0.0}, "threshold_shift_V": 1.319, "largest_force_left_eV_per_angstrom": 0.083, "dopants": {"Y": {"effective_coordination_number": 4.99, "oxygen_bond_angstrom": 2.256, "share_of_its_oxygens_on_Si": 0.75, "share_of_its_oxygens_on_Hf": 0.19}, "Zr": {"effective_coordination_number": 4.95, "oxygen_bond_angstrom": 2.067, "share_of_its_oxygens_on_Si": 0.4, "share_of_its_oxygens_on_Hf": 0.5}}, "Si_O_Si_bridges": 40, "oxygens_on_one_Si": 16, "O_O_bonds": 0}, "structure_from_the_learned_potentials": {"cell_angstrom": [10.5, 10.5, 29.0], "elements": "O O O O Si O Si O O O O O Si O O Si Si Si O Si Si O O O Si O Si O O Si O O O Si O O O O O Si Si O O Si O O O O O Si Si O O O O O O Si Si O Si O O O Si Si O O Si O O Si O O Hf Hf O O O O O O O O O Hf Hf O Hf O Hf Hf Hf Hf O O Hf O Hf O O O O O O O O Hf Hf O Hf Hf Hf O O O Hf O O O O O O Hf O Hf O O O O O O Hf Hf O O O Hf O O O O Hf Hf O O O O Zr Y O O O O Y O O O O Y Y Zr Zr Zr O O", "tags": "1011000011011110101110010000111011011111000100010111010000001110010100101121121211222112121112222122121112122222112222212112111112122121111222121111111111111111111111", "positions_angstrom": [[2.566, 7.436, 10.491], [8.443, 6.073, 7.672], [5.425, 3.732, 11.257], [5.058, 9.498, 11.727], [9.724, 2.888, 8.153], [2.887, 0.908, 7.857], [4.263, 3.494, 6.825], [10.034, 6.24, 5.662], [5.126, 3.846, 18.106], [2.256, 1.953, 12.773], [4.219, 4.968, 6.158], [8.992, 6.3, 10.463], [3.462, 1.785, 9.104], [4.486, 8.639, 9.31], [9.009, 6.331, 13.431], [7.697, 0.242, 5.683], [5.752, 2.706, 15.013], [8.454, 5.959, 6.038], [8.035, 2.722, 11.465], [1.556, 8.512, 11.219], [4.319, 4.972, 11.418], [3.634, 6.554, 8.02], [2.22, 6.694, 5.856], [9.861, 0.858, 11.979], [1.938, 1.7, 6.771], [7.77, 4.581, 5.448], [6.352, 8.117, 5.942], [4.83, 7.526, 5.798], [7.448, 4.438, 9.556], [5.186, 9.834, 10.142], [7.33, 5.127, 12.115], [3.028, 2.708, 6.069], [8.907, 8.801, 8.818], [8.746, 5.361, 9.122], [8.655, 2.882, 6.966], [9.413, 1.932, 9.443], [2.914, 7.604, 14.41], [0.563, 7.684, 12.154], [2.316, 2.119, 10.165], [9.536, 2.131, 11.077], [7.491, 9.409, 8.326], [9.236, 10.458, 5.239], [0.541, 7.594, 7.757], [1.905, 2.929, 11.514], [6.641, 9.567, 5.21], [3.904, 3.24, 8.418], [10.012, 4.357, 8.788], [6.711, 9.901, 9.644], [6.643, 8.289, 7.525], [3.808, 7.176, 9.495], [7.042, 3.931, 11.066], [0.289, 3.204, 11.41], [7.672, 0.173, 7.317], [0.791, 9.197, 9.946], [0.144, 10.117, 7.524], [0.609, 8.67, 5.355], [5.844, 3.1, 6.654], [0.024, 8.908, 8.605], [0.727, 7.261, 6.156], [7.322, 1.73, 5.13], [8.273, 6.45, 11.957], [5.929, 1.352, 14.111], [2.197, 9.734, 12.08], [1.306, 0.767, 5.599], [0.179, 10.134, 5.894], [2.376, 8.939, 15.188], [0.671, 2.4, 7.572], [4.438, 6.019, 12.663], [3.73, 6.478, 6.423], [7.495, 7.1, 5.396], [4.55, 0.835, 9.882], [7.357, 3.101, 6.037], [10.149, 5.348, 20.187], [2.878, 3.335, 19.185], [7.437, 7.15, 23.441], [1.046, 3.775, 19.776], [9.771, 5.245, 16.005], [8.585, 1.9, 23.869], [5.264, 10.326, 17.91], [8.911, 3.652, 22.056], [8.033, 1.035, 16.048], [9.86, 7.224, 18.232], [3.335, 5.397, 23.867], [0.938, 3.648, 21.863], [0.898, 8.9, 23.822], [0.991, 0.076, 19.655], [9.209, 1.829, 17.332], [8.586, 8.898, 23.869], [6.444, 3.757, 19.587], [6.186, 3.652, 21.857], [3.698, 9.035, 18.441], [3.891, 2.034, 17.866], [0.679, 7.186, 19.778], [7.438, 3.65, 23.443], [3.341, 8.904, 23.866], [6.145, 8.902, 23.811], [4.777, 8.902, 22.336], [0.187, 1.913, 20.145], [10.029, 8.901, 22.347], [3.34, 1.901, 23.865], [10.42, 2.28, 15.785], [3.657, 3.65, 22.048], [5.486, 9.329, 14.428], [4.514, 3.568, 14.528], [10.162, 9.01, 20.217], [3.661, 7.151, 22.056], [2.732, 5.27, 16.812], [4.776, 1.902, 22.336], [7.44, 0.149, 23.443], [0.896, 1.902, 23.824], [10.028, 1.901, 22.348], [2.19, 3.649, 23.446], [6.344, 0.033, 19.684], [2.836, 8.815, 16.735], [8.91, 7.154, 22.051], [6.14, 5.401, 23.813], [2.19, 7.15, 23.447], [6.187, 7.149, 21.855], [0.939, 7.153, 21.862], [5.023, 5.327, 20.253], [3.66, 0.153, 22.049], [2.063, 8.65, 19.539], [5.493, 1.885, 19.995], [2.195, 0.15, 23.448], [2.824, 0.496, 18.847], [6.165, 7.084, 19.752], [4.639, 7.129, 18.368], [2.082, 5.734, 19.62], [7.992, 0.533, 18.766], [0.893, 5.405, 23.815], [8.074, 3.331, 18.383], [8.583, 5.403, 23.866], [4.774, 5.4, 22.338], [3.676, 5.258, 18.511], [6.144, 1.903, 23.81], [4.967, 8.95, 20.225], [0.136, 3.816, 17.989], [9.0, 5.282, 18.029], [7.42, 8.627, 19.499], [8.913, 0.15, 22.057], [0.939, 0.149, 21.867], [6.188, 0.15, 21.856], [1.103, 3.863, 16.051], [10.024, 5.404, 22.342], [4.659, 5.974, 10.179], [1.632, 4.891, 14.42], [7.272, 7.718, 12.077], [5.401, 1.866, 16.429], [8.831, 9.119, 18.109], [0.582, 6.803, 14.054], [2.57, 2.543, 16.609], [0.748, 8.917, 14.924], [2.846, 4.277, 11.509], [7.6, 9.004, 16.645], [3.764, 5.527, 14.794], [7.478, 5.932, 16.981], [2.815, 10.41, 14.651], [10.363, 0.123, 17.965], [7.084, 3.641, 15.125], [4.11, 0.53, 13.058], [0.797, 0.346, 13.465], [6.362, 10.476, 15.89], [5.588, 7.801, 13.124], [7.768, 5.479, 15.09], [6.099, 6.537, 14.607], [7.488, 5.582, 19.583]]}, "structure_after_r2SCAN": {"cell_angstrom": [10.5, 10.5, 29.0], "elements": "O O O O Si O Si O O O O O Si O O Si Si Si O Si Si O O O Si O Si O O Si O O O Si O O O O O Si Si O O Si O O O O O Si Si O O O O O O Si Si O Si O O O Si Si O O Si O O Si O O Hf Hf O O O O O O O O O Hf Hf O Hf O Hf Hf Hf Hf O O Hf O Hf O O O O O O O O Hf Hf O Hf Hf Hf O O O Hf O O O O O O Hf O Hf O O O O O O Hf Hf O O O Hf O O O O Hf Hf O O O O Zr Y O O O O Y O O O O Y Y Zr Zr Zr O O", "tags": "1011000011011110101110010000111011011111000100010111010000001110010100101121121211222112121112222122121112122222112222212112111112122121111222121111111111111111111111", "positions_angstrom": [[2.718, 7.527, 10.508], [8.443, 6.073, 7.672], [5.476, 3.702, 11.146], [5.054, 9.541, 11.688], [9.724, 2.888, 8.153], [2.887, 0.908, 7.857], [4.263, 3.494, 6.825], [10.034, 6.24, 5.662], [5.455, 3.825, 17.666], [2.232, 2.118, 12.736], [4.219, 4.968, 6.158], [9.012, 6.335, 10.396], [3.439, 1.796, 9.093], [4.544, 8.692, 9.225], [9.034, 6.495, 13.288], [7.697, 0.242, 5.683], [5.961, 2.631, 14.62], [8.454, 5.959, 6.038], [8.054, 2.69, 11.461], [1.658, 8.608, 11.173], [4.38, 4.949, 11.221], [3.634, 6.554, 8.02], [2.22, 6.694, 5.856], [9.946, 0.909, 11.999], [1.938, 1.7, 6.771], [7.77, 4.581, 5.448], [6.352, 8.117, 5.942], [4.83, 7.526, 5.798], [7.483, 4.435, 9.537], [5.204, 9.868, 10.106], [7.43, 5.096, 12.096], [3.028, 2.708, 6.069], [8.908, 8.807, 8.842], [8.763, 5.365, 9.092], [8.655, 2.882, 6.966], [9.424, 1.926, 9.441], [3.382, 7.704, 14.0], [0.677, 7.709, 12.053], [2.273, 2.096, 10.143], [9.564, 2.142, 11.065], [7.491, 9.409, 8.326], [9.236, 10.458, 5.239], [0.541, 7.594, 7.757], [1.877, 3.017, 11.422], [6.641, 9.567, 5.21], [3.904, 3.24, 8.418], [10.012, 4.357, 8.788], [6.728, 9.969, 9.631], [6.643, 8.289, 7.525], [3.888, 7.223, 9.447], [7.098, 3.908, 11.031], [0.268, 3.291, 11.348], [7.672, 0.173, 7.317], [0.858, 9.228, 9.897], [0.144, 10.117, 7.524], [0.609, 8.67, 5.355], [5.844, 3.1, 6.654], [0.024, 8.908, 8.605], [0.727, 7.261, 6.156], [7.322, 1.73, 5.13], [8.237, 6.506, 11.836], [6.161, 1.256, 13.76], [2.254, 9.863, 12.008], [1.306, 0.767, 5.599], [0.179, 10.134, 5.894], [2.718, 8.94, 14.85], [0.671, 2.4, 7.572], [4.542, 5.936, 12.48], [3.73, 6.478, 6.423], [7.495, 7.1, 5.396], [4.518, 0.868, 9.932], [7.357, 3.101, 6.037], [10.524, 5.285, 19.733], [3.252, 3.283, 18.821], [7.846, 7.09, 22.994], [1.403, 3.708, 19.334], [10.004, 5.111, 15.652], [8.994, 1.84, 23.422], [5.673, 10.23, 17.508], [9.32, 3.591, 21.609], [8.391, 1.105, 15.64], [10.278, 7.147, 17.783], [3.744, 5.336, 23.419], [1.347, 3.587, 21.416], [1.308, 8.839, 23.374], [1.375, 0.004, 19.212], [9.551, 1.773, 16.967], [8.996, 8.838, 23.422], [6.773, 3.699, 19.145], [6.595, 3.592, 21.409], [4.094, 8.96, 18.024], [4.2, 1.992, 17.477], [1.082, 7.126, 19.332], [7.847, 3.59, 22.995], [3.75, 8.843, 23.418], [6.554, 8.841, 23.363], [5.186, 8.842, 21.888], [0.557, 1.84, 19.721], [10.438, 8.84, 21.9], [3.749, 1.84, 23.418], [10.816, 2.095, 15.327], [4.066, 3.59, 21.601], [5.767, 9.199, 14.384], [4.658, 3.391, 14.102], [10.551, 8.941, 19.776], [4.07, 7.09, 21.609], [2.924, 5.211, 16.498], [5.186, 1.842, 21.888], [7.85, 0.089, 22.995], [1.305, 1.841, 23.376], [10.437, 1.841, 21.901], [2.599, 3.588, 22.999], [6.747, -0.041, 19.245], [3.16, 8.674, 16.388], [9.319, 7.093, 21.604], [6.549, 5.341, 23.366], [2.599, 7.09, 22.999], [6.596, 7.088, 21.407], [1.348, 7.093, 21.415], [5.389, 5.278, 19.819], [4.069, 0.093, 21.602], [2.461, 8.585, 19.138], [5.861, 1.818, 19.561], [2.604, 0.09, 23.0], [3.203, 0.418, 18.425], [6.571, 7.005, 19.278], [5.005, 7.054, 17.942], [2.456, 5.655, 19.27], [8.398, 0.487, 18.347], [1.302, 5.344, 23.367], [8.386, 3.28, 17.956], [8.992, 5.343, 23.418], [5.183, 5.34, 21.89], [4.013, 5.218, 18.111], [6.553, 1.843, 23.362], [5.372, 8.876, 19.797], [0.437, 3.656, 17.572], [9.336, 5.223, 17.636], [7.807, 8.563, 19.039], [9.322, 0.09, 21.609], [1.348, 0.089, 21.419], [6.597, 0.089, 21.409], [1.357, 3.778, 15.634], [10.433, 5.343, 21.894], [4.781, 6.001, 10.051], [1.84, 4.925, 14.086], [7.147, 7.678, 11.897], [5.682, 1.821, 16.066], [9.26, 9.034, 17.672], [0.656, 6.785, 13.881], [2.869, 2.529, 16.259], [1.084, 8.846, 14.709], [2.882, 4.31, 11.28], [8.102, 9.021, 16.18], [3.987, 5.411, 14.51], [7.773, 5.993, 16.723], [3.082, 10.475, 14.466], [10.76, 0.051, 17.531], [7.218, 3.643, 14.786], [4.093, 0.789, 12.763], [0.84, 0.492, 13.543], [6.713, 10.47, 15.527], [5.47, 7.842, 12.996], [7.823, 5.51, 14.787], [6.112, 6.437, 14.457], [7.867, 5.483, 19.249]]}, "run_times": ["melt and quench of 2 cells with the learned potential PET-MAD, 64 runs (166 atoms): 2,063 to 6,118 s each on 4 vCPUs (AMD EPYC, Intel Xeon).", "r²SCAN relaxation, 128 runs (166 atoms): 125 to 1,102 s each on 16 vCPUs (AMD EPYC, Intel Xeon).", "HSE06 single point, 4 runs (166 atoms): 423 to 1,475 s each on 16 vCPUs (AMD EPYC, Intel Xeon)."]}